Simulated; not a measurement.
{"formula": "PrP3O9", "space_group": "C222_1", "property": "large polarons", "method": {"name": "r²SCAN, by Fröhlich's model and Feynman's solution of it, from the band masses, the Born charges and the vibrations at Γ", "program": "our DFT code", "known_error": "In our tests on six simple semiconductors and halides, the electrons' coupling lay within 20% of the value that follows from measurements in five (listed by Devreese, arXiv:cond-mat/0004497) and was half of it in CuCl (whose measured phonon we took from memory), and holes, edges of d or f bands and compounds of Pb, Bi or Po weren't tested; none of those tests used our PAW files with 4f in the core."}, "notes": ["With 4f held in the core, the band edges are those of the other electrons, and the real crystal may have a 4f level between them.", "Masses are in electron masses, at the polar phonons' energy from each band edge, and α is the Fröhlich coupling. The model leaves out short-range forces, which can trap a carrier whatever its α.", "The remaining notes are on the crystal's structure and ground state.", "Pr is calculated as trivalent, with its 4f electrons held in the core, so their moment and levels are left out. Its PAW file is pslibrary's, regenerated with an added f projector that was set by agreement with VASP.", "Pr's filled 4f level can really lie above the anions' bands, and narrow the gap greatly.", "The gap in r²SCAN is usually too narrow, unless a real 4f level lies inside it."], "caution": "The crystal's structure or ground state is in some doubt; see the notes after the results.", "values": {"electron_frohlich_coupling": 2.87, "electron_polaron_binding_meV": 179, "electron_polaron_mass_m_e": 1.1, "hole_frohlich_coupling": null, "hole_polaron_binding_meV": null, "hole_polaron_mass_m_e": null, "mean_longitudinal_polar_phonon_meV": 60}, "structure": {"cell": {"a": 8.601, "b": 11.269, "c": 7.361}, "sites": [["Pr", "4a", 0.1241, 0, 0], ["P", "4a", 0.7482, 0, 0], ["P", "8c", 0.009, 0.3259, 0.5475], ["O", "4b", 0, 0.6233, 0.25], ["O", "8c", 0.0213, 0.1968, 0.9583], ["O", "8c", 0.1387, 0.3914, 0.0421], ["O", "8c", 0.1527, 0.3731, 0.4631], ["O", "8c", 0.1539, 0.0196, 0.3333]], "relaxed_in": "r²SCAN", "starting_structure": "a measured one from the Crystallography Open Database"}, "ground_state": {"method": "r²SCAN", "program": "our DFT code", "energy_above_hull_meV_per_atom": 0, "magnetic_order_without_4f_moments": "none"}, "notes_on_the_results": {"notes": ["ε∞ is 2.65 and ε₀ is 6.72, and 1/ε∞ − 1/ε₀, as a mean over directions, is 0.229. The longitudinal polar modes that screen most lie between 22 and 165 meV. One mean stands for them only roughly.", "Electrons, at Γ: the conductivity mass is 0.59, and α uses ⟨√m⟩² = 0.59. Summed over the polar modes, α is 2.87, and with a mean phonon of 60 meV the length √(ħ/2mω) is 10.4 Å. The polaron is bound by 179 meV, and its mass is 1.1.", "Holes, at Γ: their bands are flat in some direction, so they have no mass, and the model doesn't apply.", "The remaining notes are on the crystal's structure and ground state.", "Learned potentials relaxed some other structures of this formula and put them higher, and DFT didn't calculate them, so one may still be lower."]}, "run_times": {"this_property": ["Our DFT code, r²SCAN DFPT Γ-point phonons, permittivity and Born charges with their ground state (26 atoms, 36 k-points, 48-point k-mesh for the field's response in a reduced basis): 10 min on 16 vCPUs (AMD EPYC).", "Our DFT code, r²SCAN single point with band energies, 3 runs (26 atoms, 36 k-points): from 13 s (bands at 17 k-points) to 16 s (bands at 56 k-points) on 16 vCPUs (AMD EPYC), summing to 43 s.", "Our DFT code, r²SCAN single point with band energies, 2 runs (26 atoms, 36 k-points): 22 s (bands at 7 k-points) and 25 s (bands at 12 k-points) on 4 vCPUs (AMD EPYC).", "Together these used 2.9 vCPU-hours."]}}